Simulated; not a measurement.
{"fragment": "Ir(MeCp)(cod)", "formula": "IrC14H19", "covered_by": "O*, 14 in the cell, or 7.7 a nm²", "abbreviations": {"MeCp": "methylcyclopentadienyl, C6H7", "cod": "1,5-cyclooctadiene, C8H12"}, "face": "Ir(211)", "about": "Part of a network of reactions for the thermal atomic layer deposition of Ir on itself. The slab was cut from the crystal at rev-vdW-DF2's lattice (a = 3.859 Å), and is 8.5 Å thick, with its lowest 50% of atoms held. It has (111) terraces three atoms wide, between (100) steps. In rev-vdW-DF2's tests of this slab with Cl, CO and an adatom, a finer k-mesh than the energies' moved an energy of adsorption by up to 0.008 eV (0.4%), a wider cell (where the site was the same) by 0.009 eV (0.5%), and more held layers by 0.02 eV (1.2%), where the percentages are of those energies' mean size.", "method": "Plane-wave PAW DFT in our DFT code. rev-vdW-DF2 made the structures and vibrations, from starts that learned potentials proposed, and r²SCAN+rVV10, optB88-vdW and RPBE are single points on those structures. optB88-vdW is close kin to rev-vdW-DF2, so their agreement shows little. RPBE has no dispersion, so it binds large fragments too weakly, to the slab and to each other. A star marks what is adsorbed. Energies are electronic, with no zero-point energy unless they say so. PET-MAD ran with D3 dispersion. The slab is Ir120, with its lowest 60 atoms held, in a cell of 1.82 nm² by 30 Å, with a dipole correction. Its k-mesh is 2×2 shifted for structures and 2×2 shifted for energies, which are extrapolated from a Gaussian smearing of 0.2 eV. Each energy had a search for lower electronic states. rev-vdW-DF2's also tested for a magnet, and the other methods have spin only where it found one. In a bond or a structure the slab's atoms are marked (s) and the layer's (l), and z is from the slab's highest atom under the layer alone. Atoms count as bonded within 1.22 times the sum of their covalent radii plus 0.1 Å, and hollows of different stacking aren't told apart. Wavenumbers are with the slab held still, so by the reduced mass the stretch of a bond to one of its atoms is too low, by up to about half where that atom is much the lighter. The layer is held still too, so the stretch of a heavy atom's bond to one of its light atoms can be several times too low. The layer's copies are spectators, and whatever the equation names is added to them. Every structure has that same count, which stay whole on the slab but are arranged anew, and its energy is taken against the layer alone, as its own search arranged it, which needn't be the lowest way. What is added can squeeze the spectators into the rest of a small cell, which can cost more than on a wide face at this coverage. Only a metal atom that is added, bare or in a complex, may bond to spectators, and not if one of its ligands is their like. Any other bond to one counts as another species, and so as another step. Whether such a layer would form, or last at a process's temperature, isn't tested here.", "the_layer_alone_in_rev-vdW-DF2": {"copies_by_their_bonds": {"O to 2 Ir": 10, "O to 3 Ir": 4}}, "known_errors": ["Against 9 binding energies of H, O and small molecules on Ru, Rh and Ir, derived from measurements, the mean absolute error was 0.33 eV (29% of the mean size) in rev-vdW-DF2, 0.49 (43%) in r²SCAN+rVV10, 0.33 (29%) in optB88-vdW and 0.29 (25%) in RPBE. In rev-vdW-DF2, all of them were too strong. RPBE's error is mostly that of NH₃ and two alkanes, which it binds too weakly or not at all. In rev-vdW-DF2, 7 differences between them of over 0.2 eV (0.61 on average) were 25% off, and 100% had the right sign. So rev-vdW-DF2 missed our pass mark (0.2 eV and 25%, with differences under 50% off and 85% right in sign). Trends between faces are barely tested. No measured case had a halogen, a precursor or a large ligand, or was on Mo or a compound.", "In all 26 whole reactions that were checked against tabulated enthalpies (of metal halides, carbonyls and RuO₄), all four methods put the way from the gaseous precursor to the film too far uphill, by a mean 1.6 to 1.9 eV a molecule (47% to 57% of the mean size). Their spread doesn't show this error, and how it's shared among the steps is unknown.", "That check is of clean faces. Among spectators only two values were checked, water's binding among O on Ru and CO's barrier to burning among O on Rh (with 0.44 of a layer, against the measured 0.5), and the mean absolute error was 0.18 eV (20% of the mean size) in rev-vdW-DF2, 0.33 (37%) in r²SCAN+rVV10, 0.18 (21%) in optB88-vdW and 0.27 (30%) in RPBE. These are too few for a pass.", "A lower arrangement may exist. A fragment that is no step's reactant has seldom had such a start.", "Of 161 random states and tops on covered faces, a search twice as long from another seed found one lower by over 0.1 eV for 29 (18%), by 1.12 eV at most, and only a higher one for 25. It found one for 1 of the 2 that had none.", "In 14 random cases with no spin in the narrower cells, VASP's r²SCAN+rVV10 gave the saddles' heights over their two ends within 0.008 eV of this program's on average (1.0% of their mean size), and 0.04 eV at worst."], "search": "The learned potential PET-MAD relaxed 56 starts, and then 56 changes to the lowest. The starts brought the free molecule down onto the layer or into a hole in it, or took its poses from the clean face, so a lower form may lie behind a barrier. Another learned potential relaxed the lowest again. DFT relaxed 5 of the proposed structures.", "reaction": "Ir(MeCp)(cod)(g) → Ir(MeCp)(cod)*", "its_energy_eV": {"covered": {"rev-vdW-DF2": -2.34, "r²SCAN+rVV10": -2.76, "optB88-vdW": -2.6, "RPBE": -0.41, "range": "2.35 eV, 116% of their mean size (0.42 eV without RPBE)", "signs": "agree"}, "clean": {"rev-vdW-DF2": -4.37, "r²SCAN+rVV10": -5.07, "optB88-vdW": -4.25, "RPBE": -1.13}}, "rise_from_the_clean_face_eV": {"rev-vdW-DF2": 2.03, "r²SCAN+rVV10": 2.31, "optB88-vdW": 1.64, "RPBE": 0.71, "range": "1.60 eV, 96% of their mean size (0.67 eV without RPBE)", "signs": "agree"}, "entrance": "PET-MAD pressed the molecule through the layer onto the slab and lifted it off in several ways, and DFT relaxed only the highest point of the lowest one or two, with the height of its centre held and springs that keep its bonds from stretching far, which can raise it. A point whose layer then moved by over 0.8 Å is passed over, so the easiest way in may be lower. It lay 3.8 Å from the slab, and at -0.64 eV against the free molecule in rev-vdW-DF2. So no clear barrier over the gas was seen, but the potential may hide one further in. The layer moved by up to 0.4 Å in that relaxation, so a point further in may lie higher.", "in_rev-vdW-DF2": {"bonded": "C to 1 Ir", "bonded_on_the_clean_face": "Ir to 4 Ir; C to 1 Ir (×6)", "bonds_to_the_slab_Å": {"C9–Ir(s)": [2.25]}, "own_bonds_Å": {"Ir1–C6": 2.29, "C2–C6": 1.49, "Ir1–C7": 2.21, "C6–C7": 1.42, "Ir1–C9": 2.4, "C7–C9": 1.49, "Ir1–C11": 2.22, "C9–C11": 1.49, "Ir1–C13": 2.27, "C6–C13": 1.44, "C11–C13": 1.41, "Ir1–C15": 2.15, "Ir1–C17": 2.15, "C15–C17": 1.42, "C17–C19": 1.51, "C19–C22": 1.54, "Ir1–C25": 2.16, "C22–C25": 1.52, "Ir1–C27": 2.15, "C25–C27": 1.43, "C27–C29": 1.51, "C15–C32": 1.52, "C29–C32": 1.54}, "bader_charge_e": 0.73, "bader_charges_e": {"Ir1": 0.57, "C2": 0.05, "C6": -0.02, "C7": -0.13, "C9": -0.14, "C11": -0.12, "C13": -0.05, "C15": -0.1, "C17": -0.07, "C19": 0.06, "C22": 0.05, "C25": -0.08, "C27": -0.09, "C29": 0.05, "C32": 0.05}, "work_function_eV": {"the_layer_alone": 6.82, "with_it": 5.04}, "wavenumbers_cm-1": "24 29 36 55 63 70 88 120 154 170 175 190 193 245 257 296 308 324 349 369 386 398 468 481 509 557 572 584 612 677 687 758 773 796 818 822 833 856 858 872 879 884 899 928 959 964 972 978 985 993 995 998 1009 1050 1057 1076 1147 1160 1168 1188 1199 1206 1215 1222 1255 1279 1286 1313 1317 1337 1346 1354 1361 1371 1411 1421 1426 1433 1435 1440 1444 1463 1467 2908 2911 2911 2946 2949 2956 2962 2986 2995 3009 3010 3015 3020 3027 3034 3034 3104 3114 3135", "to_the_nearest_spectators_Å": ["H16–O(l) 2.38", "H12–O(l) 2.51", "H28–O(l) 2.54"], "structure_Å": "Ir1 0.00 0.00 3.58; C2 3.25 -0.87 4.10; H3 3.07 -1.95 4.20; H4 4.25 -0.75 3.65; H5 3.25 -0.40 5.09; C6 2.25 -0.24 3.19; C7 1.47 -0.88 2.18; H8 1.50 -1.95 1.97; C9 0.82 0.14 1.32; H10 -0.22 -0.10 1.02; C11 0.97 1.38 2.13; H12 0.51 2.34 1.88; C13 1.91 1.16 3.16; H14 2.32 1.92 3.82; C15 -1.27 -1.61 4.23; H16 -1.24 -2.36 3.43; C17 -0.12 -1.55 5.07; H18 0.67 -2.28 4.87; C19 -0.09 -0.96 6.46; H20 -0.52 -1.67 7.18; H21 0.96 -0.83 6.75; C22 -0.82 0.40 6.54; H23 -1.88 0.25 6.77; H24 -0.40 0.99 7.36; C25 -0.70 1.18 5.24; H26 -0.08 2.08 5.29; C27 -1.70 1.15 4.22; H28 -1.79 2.03 3.57; C29 -2.95 0.31 4.32; H30 -3.64 0.75 5.06; H31 -3.46 0.36 3.35; C32 -2.66 -1.17 4.66; H33 -3.39 -1.81 4.14; H34 -2.79 -1.36 5.73; Ir(s) 1.60 0.26 -0.79; O(l) -1.96 -3.26 1.35; O(l) -0.25 4.07 0.23; O(l) -2.84 2.08 1.26"}, "notes": ["Ir(MeCp)(cod)* is bound differently on the clean face (Ir to 4 Ir; C to 1 Ir (×6)), so the two faces' values are of unlike states."], "doubts": ["Some of these results are doubtful; see the notes after them."], "notes_on_the_results": {"doubts": ["In rev-vdW-DF2 1 of 5 starts of Ir(MeCp)(cod)* didn't stay as they were. The lowest of those became Ir(cod)* + (MeCp)*, 0.62 eV below the given state, which may be short-lived.", "Ir(MeCp)(cod)* on the clean face has a ring that lies on the slab, and holds its Ir by only one carbon, so it's well on the way to splitting."]}, "run_times": ["a search for a fragment's layers with the learned potential PET-MAD (158 atoms): 4,424 s on 16 vCPUs (AMD EPYC).", "anneals by molecular dynamics, and relaxations with a learned potential, and not DFT (134 atoms): 85 s on one shared H100.", "relaxations with a learned potential, and not DFT, 2 runs (134 to 168 atoms): 1 to 2 s each on one shared H100.", "rev-vdW-DF2 relaxation of a slab in our DFT code, 9 runs (134 to 168 atoms): 183 to 2,956 s each on 16 vCPUs (AMD EPYC, Intel Xeon).", "rev-vdW-DF2 single point on a slab in our DFT code, with a search for lower electronic states, 6 runs (134 to 168 atoms): 190 to 2,586 s each on 16 vCPUs (AMD EPYC, Intel Xeon).", "a search for a fragment's poses with the learned potential PET-MAD (154 atoms): 2,899 s on 16 vCPUs (Intel Xeon).", "a search for a fragment's poses among spectators with the learned potential PET-MAD (168 atoms): 2,429 s on 16 vCPUs (AMD EPYC).", "r²SCAN+rVV10 single point on a slab in our DFT code, with a search for lower electronic states, 4 runs (134 to 168 atoms): 437 to 575 s each on 16 vCPUs (AMD EPYC, Intel Xeon).", "optB88-vdW single point on a slab in our DFT code, with a search for lower electronic states, 4 runs (134 to 168 atoms): 112 to 206 s each on 16 vCPUs (AMD EPYC, Intel Xeon).", "RPBE single point on a slab in our DFT code, with a search for lower electronic states, 4 runs (134 to 168 atoms): 115 to 221 s each on 16 vCPUs (AMD EPYC, Intel Xeon).", "rev-vdW-DF2 force constants of an adsorbate by finite differences in our DFT code, 6 runs (168 atoms): 1,582 to 7,376 s each on 16 vCPUs (AMD EPYC, Intel Xeon).", "rev-vdW-DF2 relaxation with a molecule's height held in our DFT code, with the learned potential PET-MAD choosing the steps (168 atoms): 1,066 s on 16 vCPUs (AMD EPYC).", "a run of our DFT code that needed more memory (168 atoms): 1,051 s on 16 vCPUs (AMD EPYC).", "rev-vdW-DF2 single point on a slab in our DFT code, with a search for lower electronic states (168 atoms): 796 s on 32 vCPUs (Intel Xeon)."]}